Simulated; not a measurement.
{"formula": "Y8CuAs3Te4", "space_group": "R-3m", "property": "electric field gradients and quadrupole couplings", "method": {"name": "r²SCAN+rVV10", "program": "dft", "known_error": "In our tests on 74 crystals, none a known magnet or with a U, 83 quadrupole couplings lay typically 10% from the measured ones, but small ones can be far off, and in four salts with nearly degenerate d orbitals Fe's Mössbauer splittings were mostly 1.6 to 3 times too large."}, "notes": ["The gradients are for atoms at rest. Vzz is the tensor's principal value of largest size. A coupling is the size of eQVzz/h, for the isotope's tabulated quadrupole moment Q (Stone, IAEA, INDC(NDS)-0833, 2021). A site's number counts its element's sites in the structure's order.", "Spin–orbit coupling is left out, which can move the gradients at and beside Te. In our tests it moved some heavy elements' by next to nothing, and Bi's in Bi₂Se₃ by over half.", "The gradients are those of the magnetic state, whose order, uneven filling of the orbitals or slight distortion can give a site a gradient or an asymmetry that the structure's symmetry forbids. Where it makes a site's atoms differ, the largest is given. An NQR line leaves out the hyperfine field of that order, which would split it."], "caution": "Some of these results are doubtful; see the notes after them.", "structure": {"cell": {"a": 8.37, "c": 21.044}, "sites": [["Y", "6c", 0, 0, 0.2607], ["Y", "18h", 0.1638, 0.8362, 0.073], ["Cu", "3a", 0, 0, 0], ["As", "9e", 0.5, 0, 0], ["Te", "3b", 0, 0, 0.5], ["Te", "9d", 0.5, 0, 0.5]], "relaxed_in": "r²SCAN+rVV10", "starting_structure": "a calculated one from the Alexandria database"}, "values": {"sites": {"Y1": {"Vzz_1e21_V_per_m2": 0.65, "asymmetry": 0.0}, "Y2": {"Vzz_1e21_V_per_m2": -0.3, "asymmetry": 0.23}, "Cu": {"Vzz_1e21_V_per_m2": 0.09, "asymmetry": 0.0, "Vzz_axis": "along c", "isotope": "63Cu", "quadrupole_coupling_size_MHz": 0.503, "highest_NQR_line_MHz": 0.252}, "As": {"Vzz_1e21_V_per_m2": 0.56, "asymmetry": 1.0, "isotope": "75As", "quadrupole_coupling_size_MHz": 4.24, "highest_NQR_line_MHz": 2.45}, "Te1": {"Vzz_1e21_V_per_m2": 2.76, "asymmetry": 0.0}, "Te2": {"Vzz_1e21_V_per_m2": 3.33, "asymmetry": 0.6}}}, "ground_state": {"method": "r²SCAN+rVV10", "program": "dft", "energy_above_hull_meV_per_atom": 40, "magnetic_order": "ferromagnetic", "kind_of_order_is_decided_in_this_method": false}, "notes_on_the_results": {"notes": ["By Löwdin's projections, Cu's d orbitals hold 9.67 electrons, and dxy + dx²−y² − (dxz + dyz)/2 − dz² is −0.01, with z along the axis of Vzz. These counts move charge from anions to cations, so they compare only between sites with like neighbours, and to about 0.03 electron. A positive imbalance makes Vzz more positive, but uneven p orbitals, which aren't counted, often outweigh it.", "At Y1, Y2, As, Te1 and Te2, a coarser mesh of k-points may change the gradient by up to a quarter, or by 0.04 × 10²¹ V/m² where it is small.", "Where the asymmetry is near 1, Vzz's sign and axis say little.", "The remaining notes are on the crystal's structure and ground state.", "The magnetic order is undecided, since a rougher run with opposed spins, which are slight within the atomic spheres, ended near or below parallel spins and wasn't followed up. DFT often gives a metal weak moments that the real one lacks, so this one's may not be real."]}, "run_times": {"this_property": ["r²SCAN+rVV10 single point with electric field gradients, 2 runs (16 atoms, spin-polarised): 78 s (6×6×6 k-mesh) and 94 s (448 k-points) on 16 vCPUs (Intel Xeon).", "r²SCAN+rVV10 single point (16 atoms, 8×8×8 k-mesh, spin-polarised): 2.2 min on 16 vCPUs (AMD EPYC).", "Together these used 82 vCPU-minutes."]}}